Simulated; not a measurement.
{"material": "Ag(001) on BaO-ended BaTiO₃(001) (cubic perovskite structure)", "family": "metal films on oxides and halides", "design": {"metal": "Ag(001)", "substrate": "BaTiO3(001):BaO"}, "interface": "Ag(001) on BaO-ended BaTiO₃(001) (cubic perovskite structure)", "metal_structure": "fcc", "model": "A clean film on a clean face, at 0 K. It is strained to a common cell with at least six of its atoms to a layer, and never to a smaller one or a multiple of that, even where the two lattices match, so it usually meets the face at many different sites. The work of adhesion is the work to part them, or twice the metal's surface energy if that is less. The contact angle follows from it by the Young–Dupré equation.", "method": "r²SCAN+rVV10 with PAW, in the DFT code. The learned potential PET-MAD searched for the face's reconstruction and the film's placing, and DFT relaxed the lowest that it found, with the ceramic's lower half held and the film's outer layers rigid. There is no dipole correction. Each material's crystal, the ceramic's surface energy and the metal's were calculated once beforehand, and aren't among this design's timed runs. The crystals are from the DFT code, and a surface energy whose method isn't given above is from the DFT code.", "check_against_measurements": {"summary": "The work of adhesion was compared with published wetting, mostly read at second hand (Harding 1970, Ogino 1973, Li 1992, Gladkikh 2015, and others). Nearly all is of liquid drops, whose works were divided by 0.78, the median ratio of the liquids' measured tensions to the calculated surface energies. On 46 pairs, changes were 0.73 J/m² off, against 0.84 for predicting none, but changes of substrate alone were no better than predicting none, and Fe, Co and Ni on silica came out about 1 J/m² too low. So the least change is supported only for a change of metal. A single contact angle, fitted to all pairs, does better, at 0.60. Pairs that reacted in the laboratory were left out, though some are allowed here, such as Ti on MgO. The angle was not scored, and the height and the barrier are unchecked. Three pairs that were found later, on Y₂O₃ and BaTiO₃, were missed by 0.4 to 0.6 J/m², and leave those figures nearly as they are. Only 16 of the listed crystals were compared, so the rest are unchecked, as are films of Sb, Bi and compounds.", "properties": {"work of adhesion": {"bar": "missed, with an error in a change of 0.73 J/m² where at most 0.45 was allowed, and 73% of signs right where 80% were needed", "least_change_taken_as_resolved": "0.8 J/m²"}}, "failed": {"a work of adhesion's change between two substrates": "an error in a change of 0.68 J/m², against a bar of 0.45 and 0.60 for predicting no change"}}, "warnings": ["There is no Hubbard U, and no spin unless the metal is a magnet, so electrons that pass to the oxide's cations are poorly described."], "work_of_adhesion_J_per_m2": 0.55, "work_to_part_J_per_m2": 0.55, "work_to_part_before_sides_relax_J_per_m2": 0.59, "work_to_part_by_PET_MAD_J_per_m2": 0.35, "given_back_as_sides_relax_J_per_m2": {"film": 0.03, "ceramic": 0.01}, "contact_angle_degrees": 125, "metal_surface_energy_J_per_m2": 1.29, "ceramic_surface_energy_mean_of_both_faces_J_per_m2": 1.28, "first_layer_above_highest_ceramic_atom_angstrom": 3.1, "first_layer_to_nearest_ceramic_atom": {"Ag–Ba": {"least_angstrom": 3.33, "mean_angstrom": 3.55, "film_atoms": 10, "film_atoms_near_the_least": 7, "near_means_within_angstrom": 0.35}, "Ag–O": {"least_angstrom": 2.92, "mean_angstrom": 3.51, "film_atoms": 10, "film_atoms_near_the_least": 2, "near_means_within_angstrom": 0.35}, "Ag–Ti": {"least_angstrom": 4.82, "mean_angstrom": 5.26, "film_atoms": 10, "film_atoms_near_the_least": 4, "near_means_within_angstrom": 0.35}}, "in_the_top_angstrom_of_a_cell_of_the_bare_face": "1 O and 1 Ba", "area_angstrom2": 79.3, "film_principal_strains": [-0.0228, -0.0228], "angle_as_laid_between_film_shortest_in_plane_bond_and_face_shortest_repeat_degrees": 8.1, "k_mesh": [3, 3, 1], "electron_barrier_with_HSE06_edges_eV": 1.89, "ceramic_HSE06_gap_on_its_mesh_eV": 3.24, "barrier_range_over_the_middle_atoms_eV": 0.18, "barrier_definition": "The bulk's HSE06 conduction edge, lined up on the electrostatic potential at the slab's middle atoms, less the slab's r²SCAN+rVV10 Fermi level. The range is the span of those atoms' line-ups. That span is between single sites of a thin, relaxed slab, and isn't the mean's error. In 173 test designs the innermost atoms alone moved the mean by at most about 0.25 eV.", "structure_relaxed_by_PET_MAD": {"cell_angstrom": [[3.982, 7.965, 0.0], [-7.965, 3.982, 0.0], [0.0, 0.0, 30.676]], "elements": ["Ba", "Ba", "Ba", "Ba", "Ba", "O", "O", "O", "O", "O", "Ti", "Ti", "Ti", "Ti", "Ti", "O", "O", "O", "O", "O", "O", "O", "O", "O", "O", "Ba", "Ba", "Ba", "Ba", "Ba", "O", "O", "O", "O", "O", "Ti", "Ti", "Ti", "Ti", "Ti", "O", "O", "O", "O", "O", "O", "O", "O", "O", "O", "Ba", "Ba", "Ba", "Ba", "Ba", "O", "O", "O", "O", "O", "Ti", "Ti", "Ti", "Ti", "Ti", "O", "O", "O", "O", "O", "O", "O", "O", "O", "O", "Ag", "Ag", "Ag", "Ag", "Ag", "Ag", "Ag", "Ag", "Ag", "Ag", "Ag", "Ag", "Ag", "Ag", "Ag", "Ag", "Ag", "Ag", "Ag", "Ag", "Ag", "Ag", "Ag", "Ag", "Ag", "Ag", "Ag", "Ag", "Ag", "Ag", "Ag", "Ag", "Ag", "Ag", "Ag", "Ag", "Ag", "Ag", "Ag", "Ag"], "positions_angstrom": [[-3.982, 3.967, 15.513], [-3.984, 7.95, 15.502], [-3.988, 11.929, 15.499], [-0.005, 3.976, 15.493], [0.008, 7.934, 15.495], [-1.992, 2.002, 15.446], [-1.985, 5.984, 15.452], [-1.992, 9.963, 15.441], [-5.975, 5.987, 15.442], [1.985, 5.977, 15.454], [-1.992, 1.961, 13.597], [-1.997, 5.944, 13.595], [-1.986, 9.923, 13.598], [-5.977, 5.939, 13.597], [1.994, 5.937, 13.593], [-3.984, 1.998, 13.54], [-3.981, 5.98, 13.545], [-3.988, 9.963, 13.544], [-0.001, 1.998, 13.538], [-0.001, 5.98, 13.541], [-1.994, 3.998, 13.544], [-1.993, 7.979, 13.54], [-5.974, 3.998, 13.543], [1.991, 4.0, 13.539], [1.991, 7.98, 13.546], [-3.983, 3.976, 11.5], [-3.982, 7.958, 11.499], [0.001, -0.006, 11.5], [-0.0, 3.976, 11.5], [0.0, 7.959, 11.5], [-1.992, 1.994, 11.458], [-1.992, 5.976, 11.461], [-1.993, 9.959, 11.457], [-5.973, 5.977, 11.458], [1.99, 5.978, 11.462], [-1.991, 1.991, 9.522], [-1.991, 5.974, 9.522], [-1.991, 9.956, 9.522], [-5.974, 5.974, 9.522], [1.991, 5.974, 9.522], [-3.982, 1.991, 9.522], [-3.982, 5.974, 9.522], [-3.982, 9.956, 9.522], [-0.0, 1.991, 9.522], [-0.0, 5.974, 9.522], [-1.991, 3.982, 9.522], [-1.991, 7.965, 9.522], [-5.974, 3.982, 9.522], [1.991, 3.982, 9.522], [1.991, 7.965, 9.522], [-3.973, 3.991, 7.445], [-3.973, 7.974, 7.445], [-7.955, 3.991, 7.445], [0.009, 3.991, 7.445], [0.009, 7.974, 7.445], [-2.004, 1.978, 7.501], [-2.004, 5.961, 7.501], [-2.004, 9.943, 7.501], [-5.986, 5.961, 7.501], [1.979, 5.961, 7.501], [-1.915, 2.065, 5.63], [-1.915, 6.048, 5.63], [-1.915, 10.03, 5.63], [-5.898, 6.048, 5.63], [2.067, 6.048, 5.63], [-0.102, 9.892, 5.5], [-4.084, 5.91, 5.5], [-4.084, 9.892, 5.5], [-0.102, 1.928, 5.5], [-0.102, 5.91, 5.5], [-2.054, 3.88, 5.5], [-2.054, 7.863, 5.5], [-6.037, 3.88, 5.5], [1.928, 3.88, 5.5], [1.928, 7.863, 5.5], [-5.681, 15.232, 18.85], [-6.06, 12.453, 18.865], [-6.456, 9.666, 18.711], [-2.876, 14.82, 18.84], [-8.46, 15.629, 18.975], [-8.865, 12.858, 18.88], [-9.264, 10.056, 18.738], [-3.263, 12.043, 18.95], [-11.64, 13.252, 18.898], [-8.063, 18.406, 18.893], [-4.061, 16.439, 20.927], [-4.472, 13.657, 20.997], [-4.906, 10.856, 20.989], [-5.282, 8.083, 20.972], [-6.828, 16.82, 20.996], [-7.256, 14.014, 21.011], [-7.675, 11.224, 20.938], [-9.643, 17.243, 21.028], [-10.061, 14.422, 21.035], [-10.446, 11.628, 20.984], [-5.668, 15.23, 23.138], [-6.066, 12.443, 23.138], [-6.465, 9.655, 23.138], [-2.881, 14.832, 23.138], [-8.456, 15.628, 23.138], [-8.854, 12.841, 23.138], [-9.252, 10.053, 23.138], [-3.279, 12.044, 23.138], [-11.642, 13.239, 23.138], [-8.058, 18.416, 23.138], [-4.075, 16.425, 25.176], [-4.474, 13.637, 25.176], [-4.872, 10.85, 25.176], [-5.27, 8.062, 25.176], [-6.863, 16.823, 25.176], [-7.261, 14.036, 25.176], [-7.659, 11.248, 25.176], [-9.651, 17.222, 25.176], [-10.049, 14.434, 25.176], [-10.447, 11.646, 25.176]]}, "structure_relaxed_by_DFT": {"cell_angstrom": [[3.982, 7.965, 0.0], [-7.965, 3.982, 0.0], [0.0, 0.0, 30.676]], "elements": ["Ba", "Ba", "Ba", "Ba", "Ba", "O", "O", "O", "O", "O", "Ti", "Ti", "Ti", "Ti", "Ti", "O", "O", "O", "O", "O", "O", "O", "O", "O", "O", "Ba", "Ba", "Ba", "Ba", "Ba", "O", "O", "O", "O", "O", "Ti", "Ti", "Ti", "Ti", "Ti", "O", "O", "O", "O", "O", "O", "O", "O", "O", "O", "Ba", "Ba", "Ba", "Ba", "Ba", "O", "O", "O", "O", "O", "Ti", "Ti", "Ti", "Ti", "Ti", "O", "O", "O", "O", "O", "O", "O", "O", "O", "O", "Ag", "Ag", "Ag", "Ag", "Ag", "Ag", "Ag", "Ag", "Ag", "Ag", "Ag", "Ag", "Ag", "Ag", "Ag", "Ag", "Ag", "Ag", "Ag", "Ag", "Ag", "Ag", "Ag", "Ag", "Ag", "Ag", "Ag", "Ag", "Ag", "Ag", "Ag", "Ag", "Ag", "Ag", "Ag", "Ag", "Ag", "Ag", "Ag", "Ag"], "positions_angstrom": [[-3.965, 3.973, 15.422], [-3.969, 7.95, 15.42], [-3.972, 11.931, 15.423], [0.008, 3.97, 15.405], [0.019, 7.952, 15.412], [-2.0, 2.003, 15.427], [-1.983, 5.985, 15.454], [-2.0, 9.96, 15.416], [-5.992, 5.991, 15.422], [1.965, 5.971, 15.465], [-1.956, 1.961, 13.549], [-1.957, 5.948, 13.55], [-1.951, 9.926, 13.553], [-5.942, 5.94, 13.552], [2.026, 5.939, 13.548], [-4.003, 2.001, 13.506], [-3.999, 5.982, 13.522], [-4.013, 9.966, 13.521], [-0.021, 1.998, 13.504], [-0.022, 5.984, 13.513], [-2.003, 4.003, 13.515], [-2.003, 7.978, 13.509], [-5.984, 4.001, 13.51], [1.981, 4.006, 13.51], [1.981, 7.98, 13.521], [-3.978, 3.978, 11.475], [-3.977, 7.96, 11.476], [0.006, -0.005, 11.475], [0.004, 3.977, 11.474], [0.004, 7.961, 11.475], [-1.996, 1.993, 11.465], [-1.995, 5.976, 11.471], [-2.0, 9.958, 11.461], [-5.975, 5.979, 11.463], [1.985, 5.978, 11.476], [-1.991, 1.991, 9.522], [-1.991, 5.974, 9.522], [-1.991, 9.956, 9.522], [-5.974, 5.974, 9.522], [1.991, 5.974, 9.522], [-3.982, 1.991, 9.522], [-3.982, 5.974, 9.522], [-3.982, 9.956, 9.522], [0.0, 1.991, 9.522], [0.0, 5.974, 9.522], [-1.991, 3.982, 9.522], [-1.991, 7.965, 9.522], [-5.974, 3.982, 9.522], [1.991, 3.982, 9.522], [1.991, 7.965, 9.522], [-3.973, 3.991, 7.445], [-3.973, 7.974, 7.445], [-7.955, 3.991, 7.445], [0.009, 3.991, 7.445], [0.009, 7.974, 7.445], [-2.004, 1.978, 7.501], [-2.004, 5.961, 7.501], [-2.004, 9.943, 7.501], [-5.986, 5.961, 7.501], [1.979, 5.961, 7.501], [-1.915, 2.065, 5.63], [-1.915, 6.048, 5.63], [-1.915, 10.03, 5.63], [-5.898, 6.048, 5.63], [2.067, 6.048, 5.63], [-0.102, 9.892, 5.5], [-4.084, 5.91, 5.5], [-4.084, 9.892, 5.5], [-0.102, 1.928, 5.5], [-0.102, 5.91, 5.5], [-2.054, 3.88, 5.5], [-2.054, 7.863, 5.5], [-6.037, 3.88, 5.5], [1.928, 3.88, 5.5], [1.928, 7.863, 5.5], [-5.675, 15.21, 18.543], [-6.066, 12.465, 18.567], [-6.435, 9.684, 18.336], [-2.852, 14.819, 18.543], [-8.465, 15.624, 18.702], [-8.877, 12.858, 18.603], [-9.286, 10.045, 18.383], [-3.268, 12.054, 18.693], [-11.635, 13.259, 18.625], [-8.059, 18.407, 18.621], [-4.054, 16.452, 20.563], [-4.472, 13.671, 20.677], [-4.916, 10.86, 20.663], [-5.286, 8.093, 20.642], [-6.817, 16.817, 20.664], [-7.255, 14.012, 20.69], [-7.676, 11.215, 20.588], [-9.638, 17.248, 20.714], [-10.064, 14.423, 20.724], [-10.442, 11.624, 20.661], [-5.668, 15.234, 22.798], [-6.066, 12.446, 22.798], [-6.464, 9.658, 22.798], [-2.88, 14.835, 22.798], [-8.456, 15.632, 22.798], [-8.854, 12.844, 22.798], [-9.252, 10.056, 22.798], [-3.278, 12.048, 22.798], [-11.641, 13.242, 22.798], [-8.057, 18.42, 22.798], [-4.075, 16.428, 24.836], [-4.473, 13.641, 24.836], [-4.871, 10.853, 24.836], [-5.27, 8.065, 24.836], [-6.862, 16.826, 24.836], [-7.261, 14.039, 24.836], [-7.659, 11.251, 24.836], [-9.65, 17.225, 24.836], [-10.048, 14.437, 24.836], [-10.447, 11.649, 24.836]]}, "run_times": ["search of a film's placings with PET-MAD (115 atoms): 71 s on 16 vCPUs (AMD EPYC).", "r²SCAN+rVV10 relaxation of a slab, 5 runs (40 to 115 atoms): 31 to 275 s each on 16 vCPUs (AMD EPYC, Intel Xeon).", "r²SCAN+rVV10 relaxation of a joined cell (115 atoms): 399 s on 16 vCPUs (AMD EPYC).", "r²SCAN+rVV10 relaxation of a bare slab, 2 runs (75 atoms): 91 to 222 s each on 16 vCPUs (AMD EPYC).", "r²SCAN+rVV10 relaxation of a bare film in the DFT code, 2 runs (40 atoms): 119 to 263 s each on 16 vCPUs (Intel Xeon).", "r²SCAN+rVV10 single point of a crystal (5 atoms): 4 s on 16 vCPUs (Intel Xeon).", "HSE06 single point of a crystal (5 atoms): 20 s on 16 vCPUs (Intel Xeon).", "r²SCAN+rVV10 single point of a joined cell (115 atoms): 96 s on 16 vCPUs (AMD EPYC)."]}